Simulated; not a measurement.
{"property": "formation energy and charge levels of a defect in a 2D semiconductor or insulator", "host": "monolayer SnS (puckered)", "formula": "SnS", "defect": "an adatom of Ni", "symbol": "Ni_ad", "series": ["Adatoms on monolayer SnS, with what is put in changing", "Monolayers with Ni as an adatom, with the host changing"], "method": "Plane-wave PAW DFT in our DFT code, on a free-standing monolayer that repeats only in its plane, with no symmetry and no vibrations. r²SCAN+rVV10 made 118 rough relaxations in a cell of 48 sites at one k-point, from different sites, remade bonds, random moves and net spins, and from the lowest neutral shapes among 120 relaxations in the learned potential PET-MAD and in another. r²SCAN+rVV10 relaxed the lowest few at each charge in the main cell of 100 sites at Γ, and HSE06, which has no dispersion here, relaxed the lowest few of those, and each charge's shape at the next. r²SCAN+rVV10 also tried HSE06's lowest. rev-vdW-DF2 relaxed only r²SCAN+rVV10's lowest, or failing that HSE06's. Each of these three functionals has its own lattice, which is held. Forces were brought under 0.025 eV/Å. The charges from −2 to +2 were tried. The screened hybrid is a single point on HSE06's structure. It is r²SCAN with a share of exact exchange that follows the sheet's calculated screening, from 10% at short range to 100% at long range. Spin–orbit coupling is only in the values that name it, which are single points with any moment along the normal. Each listed charge's lowest state in the main cell was tested by our DFT code's search for lower electronic states. A charged cell is corrected to a lone defect by our own form of the dielectric-slab correction (after Komsa and others, Phys. Rev. X 4, 031044), with r²SCAN+rVV10's static polarisabilities and the far atoms' potentials.", "lab_check_and_known_error": "This kind missed its lab check for levels, sites and ionisation energies, and passed it for the type of doping. The levels were measured by tunnelling in Mo and W dichalcogenides on substrates, while these sheets are free, and are themselves uncertain by 0.1 to 0.35 eV. With spin–orbit shifts added, HSE06's one-electron levels missed 21 measured depths by 0.30 eV on average (14% of the gap, against a mark of 10%), mostly by being shallower, and ordered 87% of clearly different pairs rightly. Its charge transition levels missed 12 by 0.29 eV (15%), the screened hybrid's by 0.27 (14%), and both ordered only 55% rightly. HSE06 had the measured type of doping in 24 of 26 cases, and the site, shape or spin in 10 of 14, some of them measured on thicker crystals, and two hosts' ionisation energies missed by 3% on average. Before doubtful measurements were set aside those were 25 of 29, 10 of 15 and, for three hosts, 6%. No formation energy was checked against a measurement. In r²SCAN+rVV10, and mostly in Mo and W dichalcogenides, a cell about twice as large moved formation energies and levels by 0.02 eV on average (under 1% of the mean energy or gap), though a shallow carrier's can move by 0.2. In that functional VASP repeated 49 formation energies to 0.02 eV on average (0.7% of their mean size), and 99 levels to under 0.01 eV (0.3% of the gap). In 59 cases from across this kind, a search with three times the starts found an HSE06 state that was over 0.1 eV lower (4% of a typical gap) at 10 of 195 charges, by up to 0.85 eV, though at none in a Mo or W dichalcogenide.", "definitions": "A defect counts as named while its guests stay near their sites and no other atom leaves its own by most of a bond. Other defects of the same atoms, such as swaps, weren't searched in full. Charge transition levels are thermodynamic, between the lowest shapes and spins found at each charge, and include the weakly screened energy of charging a sheet in vacuum. Of the band gaps, only the screened hybrid's and G₀W₀'s have that energy too, so a level just beyond another method's edge (a negative depth) can be inside a free sheet's gap. The screened hybrid's depths can be a few tenths of an eV too large, as its gap is mostly wider than G₀W₀'s and lacks spin–orbit coupling. A substrate or a dielectric would narrow the gap, and make donors and acceptors shallower. A carrier spreads over the cell if its mean weight on the outer half of the atoms is over 60% of that on all. A charge that is only such a carrier isn't counted, and a method that doesn't hold a charge has no value for its levels. A defect that is positive at mid-gap acts as a donor, and one that is negative as an acceptor, while a neutral one may still be a deep trap. There two charges are given where a level lies within 0.1 eV, and a neutral defect's spread carrier counts as given up. The screening length is 2π times the in-plane polarisability. One-electron levels are Kohn–Sham eigenvalues above that method's valence band, aligned by the far atoms with no charge correction. They're among the ten bands on either side of the last filled one, less those that spread over the cell. Without spin or spin–orbit coupling each holds two electrons. HSE06's solid reservoirs have r²SCAN+rVV10's cells, which are scaled to its own minimum unless they hold layers, chains or molecules. In a limit that is rich in one of the host's elements, the monolayer sets the other's, and no further compound is considered. A method in which the monolayer is unstable against its elements has no such limits. Heights count from the bent sheet, and nearest atoms are in Å from the defect's middle, with z along the normal. Moments are Hirshfeld's. A small v is a vacancy.", "notes": ["The functionals differ over magnetic metals, and HSE06 suits them least, so formation energies from metallic Ni are less sure, though the levels don't rest on that. In HSE06, r²SCAN+rVV10 and rev-vdW-DF2 that metal has 0.9, 0.7 and 0.6 μB, and a cohesion of 3.4, 4.8 and 4.9 eV an atom.", "In HSE06 and r²SCAN+rVV10 neutral Ni_ad is metastable, since the same atoms are lower as another defect, which is described at the end. No barrier between them was calculated, and no other neutral value is of that form.", "Ni_ad(+2) fits the model of its charge poorly, so its correction is less sure.", "Ni_ad(-2) bends or strains the whole cell, so its energy depends on the cell's size.", "Ni_ad(-2) fits the model of its charge poorly, so its correction is less sure.", "At the charge -1 the atoms ended as another defect than HSE06's, or didn't settle, in r²SCAN+rVV10, rev-vdW-DF2 and r²SCAN+rVV10 with spin–orbit coupling, so those values are left out.", "At the charge -2 the atoms ended as another defect than HSE06's, or didn't settle, in r²SCAN+rVV10, rev-vdW-DF2 and r²SCAN+rVV10 with spin–orbit coupling, so those values are left out.", "In HSE06 the charge +2 is stable over less than 0.15 eV, which is within the method's error.", "In the screened hybrid the charge -1 is stable over less than 0.15 eV, which is within the method's error."], "host_values": {"lattice_constants_Å": {"HSE06": [3.965, 4.439], "r²SCAN+rVV10": [3.959, 4.353], "rev-vdW-DF2": [4.053, 4.243]}, "bonds_in_HSE06_Å": {"Sn–S": [2.57, 2.66]}, "band_gap_eV": {"HSE06": 2.23, "screened hybrid": 3.08, "r²SCAN+rVV10": 1.87, "rev-vdW-DF2": 1.51, "r²SCAN+rVV10 with spin–orbit coupling": 1.79, "G₀W₀ from r²SCAN, on HSE06's structure": 3.07}, "valence_band_from_the_vacuum_eV": {"HSE06": -5.21, "screened hybrid": -5.67, "r²SCAN+rVV10": -4.95, "rev-vdW-DF2": -4.79, "r²SCAN+rVV10 with spin–orbit coupling": -4.96}, "static_screening_length_in_r²SCAN+rVV10_Å": 79.6, "carriers_trapped_by_the_perfect_sheet": {"about": "In the same cells and methods, the sheet with no defect was searched for a pair of holes or of electrons that traps itself, from joined atoms and broken bonds, and in HSE06 for a single carrier, from a few distortions. A positive depth means that they are lower trapped than in the band, and a negative one that the state is metastable. No barrier to trapping was calculated, and none of this was checked against a measurement.", "states": [{"carriers": "an electron", "structure_in_HSE06": "Of the host's atoms, these have drawn together: S–Sn from 3.37 to 2.67 Å. Of the host's atoms, these have drawn apart: S–Sn from 2.66 to 3.12 Å, S–Sn from 2.66 to 3.15 Å and S–Sn from 2.66 to 3.26 Å. The sheet bends by 0.3 Å across the cell. The largest moment is 0.31 μB, on Sn.", "transition": "(0/-1)", "below_the_conduction_band_eV": {"HSE06": -0.44, "screened hybrid": -0.01}}, {"carriers": "two electrons", "structure_in_HSE06": "Of the host's atoms, these have drawn together: S–Sn from 3.37 to 2.61 Å, S–Sn from 3.37 to 2.69 Å, S–Sn from 3.37 to 2.75 Å and Sn–Sn from 4.16 to 3.01 Å. Of the host's atoms, these have drawn apart: S–Sn from 2.66 to 3.18 Å, S–Sn from 2.66 to 3.24 Å and S–Sn from 2.66 to 3.52 Å. The sheet bends by 0.4 Å across the cell.", "transition": "(0/-2)", "below_the_conduction_band_eV": {"HSE06": -0.16, "screened hybrid": 0.28, "r²SCAN+rVV10": -0.3}}, {"carriers": "a hole", "structure_in_HSE06": "No bond is made or broken. The sheet bends by 0.2 Å across the cell. The largest moment is 0.32 μB, on Sn.", "transition": "(+1/0)", "above_the_valence_band_eV": {"HSE06": -0.15, "screened hybrid": 0.23}}, {"carriers": "two holes", "structure_in_HSE06": "Of the host's atoms, these have drawn together: S–Sn from 3.37 to 2.60 Å (×2). Of the host's atoms, these have drawn apart: S–Sn from 2.66 to 3.47 Å (×2). The sheet bends by 0.5 Å across the cell.", "transition": "(+2/0)", "above_the_valence_band_eV": {"HSE06": -0.08, "screened hybrid": 0.26, "r²SCAN+rVV10": -0.36}}]}, "formation_energy_eV_per_formula_unit": {"HSE06": -0.82, "r²SCAN+rVV10": -0.77, "rev-vdW-DF2": -0.83}}, "formation_energy_when_neutral_eV": {"caution": "Some of these results are doubtful; see the notes after them.", "from fcc Ni": {"HSE06": 1.06, "r²SCAN+rVV10": 1.38, "rev-vdW-DF2": 1.13}, "notes_on_the_results": {"caution": ["At the charge 0 the same atoms were 0.2 eV lower as another defect, in HSE06, which isn't counted."]}}, "energy_released_as_the_free_neutral_atom_joins_the_sheet_eV": {"HSE06": 2.3, "r²SCAN+rVV10": 3.47, "rev-vdW-DF2": 3.75}, "charge_with_the_Fermi_level_at_mid_gap": {"HSE06": "+1 or 0", "screened hybrid": "0"}, "charges_stable_within_the_gap": {"HSE06": [2, 1, 0, -2], "screened hybrid": [2, 1, 0, -1, -2]}, "charge_transition_levels": [{"transition": "(+2/+1)", "caution": "Some of these results are doubtful; see the notes after them.", "from_the_vacuum_eV": {"HSE06": -5.19, "screened hybrid": -5.2, "r²SCAN+rVV10": -5.01, "rev-vdW-DF2": -4.85, "r²SCAN+rVV10 with spin–orbit coupling": -5.02}, "above_the_valence_band_eV": {"HSE06": 0.02, "screened hybrid": 0.48, "r²SCAN+rVV10": -0.05, "rev-vdW-DF2": -0.05, "r²SCAN+rVV10 with spin–orbit coupling": -0.05}, "below_the_conduction_band_eV": {"HSE06": 2.21, "screened hybrid": 2.61, "r²SCAN+rVV10": 1.92, "rev-vdW-DF2": 1.56, "r²SCAN+rVV10 with spin–orbit coupling": 1.84}, "notes_on_the_results": {"caution": ["In HSE06 the perfect sheet's own level for trapped holes is deeper than this one or within 0.2 eV of it, so in this step the defect holds them little better, if at all. At the charge +1 the same atoms were 0.4 eV lower as another defect, in r²SCAN+rVV10's rough search, which isn't counted."]}}, {"transition": "(+1/0)", "caution": "Some of these results are doubtful; see the notes after them.", "from_the_vacuum_eV": {"HSE06": -4.05, "screened hybrid": -4.34, "r²SCAN+rVV10": -4.45, "rev-vdW-DF2": -4.52, "r²SCAN+rVV10 with spin–orbit coupling": -4.47}, "above_the_valence_band_eV": {"HSE06": 1.16, "screened hybrid": 1.33, "r²SCAN+rVV10": 0.5, "rev-vdW-DF2": 0.27, "r²SCAN+rVV10 with spin–orbit coupling": 0.5}, "below_the_conduction_band_eV": {"HSE06": 1.07, "screened hybrid": 1.75, "r²SCAN+rVV10": 1.36, "rev-vdW-DF2": 1.24, "r²SCAN+rVV10 with spin–orbit coupling": 1.29}, "notes_on_the_results": {"caution": ["At the charge +1 the same atoms were 0.4 eV lower as another defect, in r²SCAN+rVV10's rough search, which isn't counted. At the charge 0 the same atoms were 0.2 eV lower as another defect, in HSE06, which isn't counted."]}}, {"transition": "(0/-1)", "caution": "Some of these results are doubtful; see the notes after them.", "from_the_vacuum_eV": {"HSE06": -3.19, "screened hybrid": -3.27}, "above_the_valence_band_eV": {"HSE06": 2.02, "screened hybrid": 2.4}, "below_the_conduction_band_eV": {"HSE06": 0.21, "screened hybrid": 0.68}, "notes_on_the_results": {"caution": ["At the charge 0 the same atoms were 0.2 eV lower as another defect, in HSE06, which isn't counted. At the charge -1 the same atoms were 0.5 eV lower as another defect, in r²SCAN+rVV10, which isn't counted."]}}, {"transition": "(-1/-2)", "caution": "Some of these results are doubtful; see the notes after them.", "from_the_vacuum_eV": {"HSE06": -3.19, "screened hybrid": -3.19}, "above_the_valence_band_eV": {"HSE06": 2.02, "screened hybrid": 2.48}, "below_the_conduction_band_eV": {"HSE06": 0.21, "screened hybrid": 0.6}, "notes_on_the_results": {"caution": ["At the charge -1 the same atoms were 0.5 eV lower as another defect, in r²SCAN+rVV10, which isn't counted. At the charge -2 the same atoms were 0.8 eV lower as another defect, in r²SCAN+rVV10, which isn't counted."]}}], "agreement_of_the_methods": "HSE06, r²SCAN+rVV10 and rev-vdW-DF2 agree on the sign of the formation energy from the elements, and span 0.32 eV, or 23% of the largest. HSE06 and screened hybrid agree on its charge at mid-gap, though a level lies close to there. From the vacuum, the 4 functionals' (+2/+1) levels span 0.35 eV, or 16% of HSE06's gap. From the vacuum, the 4 functionals' (+1/0) levels span 0.47 eV, or 21% of HSE06's gap. From the vacuum, the 2 functionals' (0/-1) levels span 0.08 eV, or 4% of HSE06's gap. From the vacuum, the 2 functionals' (-1/-2) levels span 0.00 eV, or 0% of HSE06's gap.", "states": [{"charge": 2, "method": "HSE06", "net_spin_μB": 0, "structure": "One Ni lies 0.08 Å beyond the sheet's outer plane of atoms, with 2 S at 2.18 Å and 2 Sn at 2.48 and 2.54 Å. Of the host's atoms, these have drawn together: S–Sn from 3.37 to 2.54 Å (×2). Of the host's atoms, these have drawn apart: S–Sn from 2.66 to 3.30 Å (×2), S–Sn from 2.66 to 3.31 Å and S–Sn from 2.66 to 3.32 Å. The sheet bends by 0.3 Å across the cell.", "Bader_charges_e": ["Ni +0.28"], "one_electron_levels_in_the_gap_eV": {"HSE06": ["1.58: empty, 36% on S, 36% on Sn, 28% on Ni"], "r²SCAN+rVV10 with spin–orbit coupling": ["0.96 (×2): empty"]}, "charge_correction_eV": 2.01, "nearest_atoms": ["Ni 0.00 0.00 1.27", "S 2.14 -0.09 0.88", "S -2.14 -0.09 0.88", "Sn 0.00 2.42 0.72", "Sn 0.00 -2.51 0.88", "S 0.00 -2.17 -1.59", "Sn 2.13 -0.48 -1.70", "Sn -2.12 -0.48 -1.70", "S 0.00 2.36 -1.74"], "next_states_found": [{"higher_by_eV": {"HSE06": 0.06}, "net_spin_μB": 0, "structure": "One Ni lies 0.19 Å beyond the sheet's outer plane of atoms, in a hollow, with 2 S at 2.18 Å and 2 Sn at 2.43 Å. Of the host's atoms, these have drawn together: S–Sn from 3.37 to 2.63 Å and S–Sn from 3.37 to 2.66 Å. The sheet bends by 0.4 Å across the cell."}, {"higher_by_eV": {"HSE06": 0.08}, "net_spin_μB": 2, "structure": "One Ni lies 0.31 Å beyond the sheet's outer plane of atoms, bridging two atoms, with 2 S at 2.22 Å and 2 Sn at 2.70 and 2.73 Å. Of the host's atoms, these have drawn together: S–Sn from 3.37 to 2.60 Å (×2). Of the host's atoms, these have drawn apart: S–Sn from 2.66 to 3.42 Å (×2). The sheet bends by 0.2 Å across the cell."}]}, {"charge": 1, "method": "HSE06", "net_spin_μB": 1, "structure": "One Ni lies 0.18 Å beyond the sheet's outer plane of atoms, bridging two atoms, with 2 S at 2.23 Å and 2 Sn at 2.63 and 2.71 Å. Of the host's atoms, these have drawn together: S–Sn from 3.37 to 2.67 Å (×2). Of the host's atoms, these have drawn apart: S–Sn from 2.66 to 3.47 Å (×2).", "largest_moments_μB": ["Ni 0.78"], "Bader_charges_e": ["Ni +0.35"], "one_electron_levels_in_the_gap_eV": {"HSE06": ["0.06: up, filled, 55% on S, 37% on Sn, 8% on Ni", "2.01: down, empty, 49% on Sn, 30% on S, 22% on Ni"], "r²SCAN+rVV10 with spin–orbit coupling": ["0.03 (×2): filled", "0.21 (×2): filled", "0.25: filled", "1.07: empty"]}, "charge_correction_eV": 0.5, "nearest_atoms": ["Ni 0.00 0.00 1.58", "S 2.17 -0.09 1.09", "S -2.17 -0.09 1.09", "Sn 0.00 2.61 1.25", "Sn 0.00 -2.69 1.30", "S 0.00 -2.21 -1.21", "Sn 2.04 -0.48 -1.45", "Sn -2.04 -0.48 -1.45", "S 0.00 2.37 -1.25"], "next_states_found": [{"higher_by_eV": {"HSE06": 0.05}, "net_spin_μB": 1, "structure": "One Ni lies 0.16 Å beyond the sheet's outer plane of atoms, bridging two atoms, with 2 S at 2.19 Å and 2 Sn at 2.72 and 2.82 Å. Of the host's atoms, these have drawn together: S–Sn from 3.37 to 2.75 Å (×2). Of the host's atoms, these have drawn apart: S–Sn from 2.66 to 3.49 Å and S–Sn from 2.66 to 3.50 Å."}]}, {"charge": 0, "method": "HSE06", "net_spin_μB": 0, "structure": "One Ni lies 1.42 Å from the sheet's middle plane, bridging two atoms, with 2 S at 2.15 Å and 2 Sn at 2.47 and 2.60 Å. Of the host's atoms, these have drawn apart: S–Sn from 2.66 to 3.19 Å and S–Sn from 2.66 to 3.21 Å.", "Bader_charges_e": ["Ni +0.02"], "one_electron_levels_in_the_gap_eV": {"HSE06": ["0.05: filled, 38% on Ni, 36% on S, 25% on Sn", "0.44: filled, 37% on Sn, 34% on Ni, 30% on S"], "r²SCAN+rVV10 with spin–orbit coupling": ["0.06 (×2): filled", "0.14 (×2): filled", "0.26 (×2): filled", "0.39 (×2): filled", "0.48 (×2): filled"]}, "nearest_atoms": ["Ni 0.00 0.00 1.51", "S 2.13 0.09 1.27", "S -2.13 0.10 1.26", "Sn -0.01 2.47 1.57", "Sn -0.01 -2.60 1.47", "S -0.01 -2.11 -1.06", "Sn 1.95 -0.27 -1.26", "Sn -1.96 -0.27 -1.27", "S -0.01 2.59 -0.98"], "next_states_found": [{"higher_by_eV": {"HSE06": 0.48}, "net_spin_μB": 0, "structure": "One Ni lies 0.87 Å beyond the sheet's outer plane of atoms, with 1 S at 2.08 Å and 2 Sn at 2.46 Å."}]}, {"charge": -1, "method": "HSE06", "net_spin_μB": 1, "structure": "One Ni lies 1.42 Å from the sheet's middle plane, bridging two atoms, with 2 S at 2.14 Å and 2 Sn at 2.51 and 2.60 Å. Of the host's atoms, these have drawn together: Sn–Sn from 3.96 to 3.19 Å. Of the host's atoms, these have drawn apart: S–Sn from 2.66 to 3.14 Å (×2) and S–Sn from 2.66 to 3.52 Å. The sheet bends by 0.3 Å across the cell.", "largest_moments_μB": ["Sn 0.33", "Sn 0.27"], "Bader_charges_e": ["Ni +0.02"], "one_electron_levels_in_the_gap_eV": {"HSE06": ["0.01: up, filled, 51% on S, 34% on Sn, 15% on Ni", "0.33: up, filled, 38% on Sn, 32% on Ni, 30% on S", "1.12: up, filled, 68% on Sn, 29% on S", "0.04: down, filled, 43% on S, 30% on Sn, 27% on Ni", "0.41: down, filled, 38% on Sn, 34% on Ni, 29% on S", "1.95: down, empty, 69% on Sn, 29% on S"]}, "charge_correction_eV": 0.51, "nearest_atoms": ["Ni 0.00 0.00 1.65", "S -2.13 -0.09 1.44", "S 2.13 0.03 1.44", "Sn -0.36 2.48 1.85", "Sn -0.02 -2.60 1.54", "S -0.01 -2.07 -0.98", "Sn 1.91 -0.17 -1.10", "Sn -1.97 -0.22 -1.11", "S -0.11 2.72 -0.70"], "next_states_found": [{"higher_by_eV": {"HSE06": 0.11}, "net_spin_μB": 1, "structure": "One Ni lies 0.94 Å beyond the sheet's outer plane of atoms, with 1 S at 2.19 Å and 2 Sn at 2.56 Å. Of the host's atoms, these have drawn apart: S–Sn from 2.66 to 3.28 Å (×2). The sheet bends by 0.6 Å across the cell."}]}, {"charge": -2, "method": "HSE06", "net_spin_μB": 0, "structure": "One Sn lies 0.32 Å outwards and 1.03 Å sideways from a site of Sn, with 2 S at 2.58 and 2.71 Å and 1 Sn at 2.99 Å. From it, that site's other neighbours are 1 S at 3.91 Å. One Sn lies 0.32 Å outwards and 1.07 Å sideways from a site of Sn, with 2 S at 2.59 and 2.72 Å and 1 Sn at 2.98 Å. From it, that site's other neighbours are 1 S at 3.97 Å. One Ni lies 1.40 Å from the sheet's middle plane, bridging two atoms, with 2 S at 2.14 Å and 2 Sn at 2.55 and 2.58 Å. Of the host's atoms, these have drawn apart: S–Sn from 2.66 to 3.32 Å and S–Sn from 2.66 to 3.33 Å. The sheet bends by 0.6 Å across the cell.", "Bader_charges_e": ["Sn +0.76", "Sn +0.76", "Ni +0.01"], "one_electron_levels_in_the_gap_eV": {"HSE06": ["0.31: filled, 42% on Sn, 31% on S, 27% on Ni", "0.68: filled, 72% on Sn, 26% on S"]}, "charge_correction_eV": 2.05, "nearest_atoms": ["Sn 2.95 0.84 2.23", "Sn -2.95 0.86 2.23", "Ni 0.00 -1.71 1.81", "S -3.71 1.07 -0.24", "S 3.68 1.08 -0.24", "S 2.14 -1.71 1.78", "S -2.15 -1.69 1.75", "Sn 0.00 0.84 1.75", "Sn -0.02 -4.28 1.66", "S 5.99 -1.51 1.54", "S -6.04 -1.53 1.54", "S -2.00 3.70 1.36", "S 1.97 3.71 1.36", "Sn 1.90 -1.70 -0.77", "Sn -1.93 -1.70 -0.80", "S -0.02 -3.65 -0.82", "S -5.92 3.47 1.59", "S 5.88 3.48 1.59", "Sn -5.81 2.66 -0.80", "Sn 5.78 2.67 -0.80", "Sn 5.90 -1.60 -0.97", "Sn -5.94 -1.60 -0.97", "Sn 7.82 0.24 2.00", "Sn -7.86 0.24 1.99", "Sn 2.02 2.91 -1.10", "Sn -2.04 2.91 -1.10", "S -0.01 1.31 -0.74"], "next_states_found": [{"higher_by_eV": {"HSE06": 0.75}, "net_spin_μB": 0, "structure": "One Ni lies 0.81 Å beyond the sheet's outer plane of atoms, with 1 S at 2.10 Å and 2 Sn at 2.42 Å. Of the host's atoms, these have drawn together: S–Sn from 3.37 to 2.80 Å (×2). Of the host's atoms, these have drawn apart: S–Sn from 2.66 to 3.48 Å (×2). The sheet bends by 0.7 Å across the cell."}, {"higher_by_eV": {"HSE06": 1.02}, "net_spin_μB": 2, "structure": "One Ni lies 1.12 Å beyond the sheet's outer plane of atoms, with 1 S at 2.19 Å and 2 Sn at 2.54 Å. Of the host's atoms, these have drawn apart: S–Sn from 2.66 to 3.40 Å (×2). The sheet bends by 0.5 Å across the cell."}]}], "lowest_neutral_shapes_of_the_search": [{"method": "r²SCAN+rVV10, roughly, in the small cell", "above_the_lowest_eV": 0.0, "net_spin_μB": 0, "structure": "One Ni lies 1.41 Å from the sheet's middle plane, bridging two atoms, with 2 S at 2.13 Å and 2 Sn at 2.48 and 2.60 Å. Of the host's atoms, these have drawn apart: S–Sn from 2.67 to 3.29 Å and S–Sn from 2.67 to 3.32 Å."}, {"method": "r²SCAN+rVV10, roughly, in the small cell", "above_the_lowest_eV": 0.56, "net_spin_μB": 0, "structure": "One Ni lies 0.87 Å beyond the sheet's outer plane of atoms, with 1 S at 2.05 Å and 2 Sn at 2.44 and 2.46 Å."}, {"method": "r²SCAN+rVV10, roughly, in the small cell", "above_the_lowest_eV": 0.97, "net_spin_μB": 2, "structure": "One Ni lies 0.14 Å beyond the sheet's outer plane of atoms, bridging two atoms, with 2 S at 2.15 and 2.17 Å and 2 Sn at 2.53 and 2.63 Å. Of the host's atoms, these have drawn together: S–Sn from 3.31 to 2.74 Å and Sn–Sn from 3.96 to 3.19 Å. Of the host's atoms, these have drawn apart: S–Sn from 2.67 to 3.16 Å and S–Sn from 2.67 to 3.68 Å."}, {"method": "r²SCAN+rVV10, roughly, in the small cell", "above_the_lowest_eV": 1.24, "net_spin_μB": 2, "structure": "One Ni lies 1.10 Å beyond the sheet's outer plane of atoms, with 1 S at 2.18 Å and 2 Sn at 2.54 Å."}], "the_same_neutral_atoms_as_another_defect": {"lower_by_eV": {"HSE06": 0.22, "r²SCAN+rVV10": 0.38}, "method": "HSE06", "net_spin_μB": 0, "structure": "One Ni lies 0.62 Å from the sheet's middle plane, in a hollow, with 3 S at 2.21 (×2) and 2.28 Å and 4 Sn at 2.54, 2.59 and 2.89 (×2) Å."}, "run_times": ["r²SCAN+rVV10 single point in our DFT code (48 atoms): 20 s on 4 vCPUs (AMD EPYC).", "r²SCAN+rVV10 rough relaxations of the search, up to eight in turn, in our DFT code, 22 runs (49 atoms): 84 to 6,950 s each on 4 vCPUs (AMD EPYC 9755).", "relaxations with a learned potential, and not DFT (49 atoms): 3 s on one shared H100.", "relaxations with the learned potential PET-MAD, and not DFT (49 atoms): 118 s on 16 vCPUs (AMD EPYC).", "r²SCAN+rVV10 single point in our DFT code, 7 runs (100 to 101 atoms): 27 to 133 s each on 16 vCPUs (AMD EPYC, AMD EPYC 9755, Intel Xeon 6975P-C).", "r²SCAN+rVV10 relaxation in our DFT code, 16 runs (101 atoms): 104 to 539 s each on 16 vCPUs (AMD EPYC 9755, Intel Xeon 6975P-C, Intel Xeon Platinum 8488C).", "HSE06 single point in our DFT code (100 atoms): 14 s on one H100.", "HSE06 relaxation in our DFT code, 24 runs (101 atoms): 14 to 44 s each on one H100.", "r²SCAN+rVV10 search for a lower electronic state in our DFT code, 7 runs (101 atoms): 315 to 621 s each on 16 vCPUs (AMD EPYC 9755, Intel Xeon 6975P-C, Intel Xeon Platinum 8488C).", "HSE06 search for a lower electronic state in our DFT code, 7 runs (101 atoms): 39 to 58 s each on one H100.", "screened hybrid single point in our DFT code (100 atoms): 29 s on one H100.", "screened hybrid single point with a search for a lower electronic state in our DFT code, 5 runs (101 atoms): 43 to 115 s each on one H100.", "rev-vdW-DF2 single point in our DFT code (100 atoms): 29 s on 16 vCPUs (AMD EPYC).", "rev-vdW-DF2 relaxation with a search for a lower electronic state in our DFT code, 5 runs (101 atoms): 96 to 272 s each on 16 vCPUs (Intel Xeon 6975P-C).", "r²SCAN+rVV10 spin–orbit single point in our DFT code (100 atoms): 15 s on one H200.", "r²SCAN+rVV10 spin–orbit single point with a search for a lower electronic state in our DFT code, 5 runs (101 atoms): 17 to 30 s each on one H100."]}